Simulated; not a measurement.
{"formula": "AuAsO3", "space_group": "C2/m", "property": "plasma frequency and Fermi velocity", "method": {"name": "r²SCAN", "program": "The DFT code and BoltzTraP2 26.3.1", "known_error": "In our tests on 28 metals, its plasma frequencies missed the measured ones by 13% in the median and were mostly too high, most of all in the magnets Fe and FeSn, at 1.7 and 2.6 times the measured."}, "caution": "Some of these results are doubtful; see the notes after them.", "values": {"plasma_frequency_eV": null, "rms_fermi_velocity_1e5_m_per_s": null, "resistivity_times_mean_free_path_1e-16_ohm_m2": null}, "structure": {"cell": {"a": 4.976, "b": 8.406, "c": 6.325, "beta": 104.47}, "sites": [["Au", "4g", 0, 0.1719, 0], ["As", "4h", 0, 0.3397, 0.5], ["O", "4i", 0.4386, 0, 0.6721], ["O", "8j", 0.1333, 0.1871, 0.3377]], "relaxed_in": "r²SCAN", "starting_structure": "a calculated one from the Open Quantum Materials Database"}, "ground_state": {"method": "r²SCAN", "program": "dft", "energy_above_hull_meV_per_atom": 57, "magnetic_order": "none"}, "notes_on_the_results": {"notes": ["The sums over the Fermi surface are at 300 K, without spin–orbit coupling. The plasma frequency is Drude's, unscreened. All electrons are taken to have one mean free path λ, which isn't calculated. Correlations that make electrons heavier are left out. The figures below failed a check, so they are only a guide, and aren't given as values.", "The plasma frequency is 0.64 eV at 13° from the normal to the ab plane, 0.46 at 13° from a and 0.31 along b, with a root mean square of 0.49. The root-mean-square velocity is 2.25 × 10⁵ m/s. On their own k-mesh, these sums have 0.023 states per eV and atom at the Fermi level.", "The resistivity times λ is 337 × 10⁻¹⁶ Ω m² at 13° from the normal to the ab plane, 592 at 13° from a and 895 along b, with a harmonic mean of 520.", "These figures aren't quite converged: between the two densest k-meshes that were used, the lowest, the middle and the highest plasma frequency differ by 0.01, 0.03 and 0.04 eV, and their root mean square by 6%.", "These figures fail our check of the slopes at some points, where the interpolated ones are about 11% too shallow.", "The remaining notes are on the crystal's structure and ground state.", "The ground state's bands, in r²SCAN, touch or overlap only slightly, and that functional can close a real gap."]}, "run_times": {"this_property": ["r²SCAN single point with band energies, 14 runs (10 atoms, 360 k-points): from 11 s (bands at 172 k-points) to 31 s (bands at 1,863 k-points) on 16 vCPUs (AMD EPYC), summing to 4.8 min.", "BoltzTraP2, band interpolation and Boltzmann transport, 3 runs (10 atoms, 2 bands): from 2 s (172 irreducible k-points) to 6 s (1,177 irreducible k-points) on 4 vCPUs (AMD EPYC), summing to 11 s.", "BoltzTraP2, band interpolation and Boltzmann transport, 2 runs (10 atoms, 2 bands): 2.3 min (3,372 irreducible k-points) and 4.0 min (9,316 irreducible k-points) on 32 vCPUs (AMD EPYC).", "Together these used 4.7 vCPU-hours."]}}